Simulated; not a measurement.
{"formula": "YMoN3", "space_group": "Cmcm", "property": "elastic stiffness", "method": {"name": "r²SCAN, from the stresses under strains of about 1% with the atoms relaxed, at 0 K", "program": "dft", "known_error": "In our tests of r²SCAN on semiconductors and insulators without moments, the bulk modulus was typically 6% from the measured one (167 crystals), and the shear modulus 4%, mostly too high (57)."}, "notes": ["The constants are the independent ones, in Voigt's notation, with x along a and y in the plane of a and b.", "The first three moduli are a polycrystal's, as Hill's means of Reuss's and Voigt's bounds, and they give the sound speeds and the Debye temperature. The hydrostatic bulk modulus is a single crystal's, in the limit of zero pressure. The minimum conductivity is Cahill's estimate of what vibrations alone would carry in the same solid fully disordered, at high temperature, and isn't the crystal's.", "An elastically stable crystal can still have unstable vibrations."], "structure": {"cell": {"a": 3.435, "b": 13.099, "c": 6.018}, "sites": [["Y", "4c", 0, 0.1839, 0.25], ["Mo", "4c", 0, 0.4283, 0.25], ["N", "4c", 0, 0.9964, 0.25], ["N", "8f", 0, 0.3401, 0.0191]], "relaxed_in": "r²SCAN", "starting_structure": "a calculated one from the Alexandria database"}, "values": {"bulk_modulus_GPa": 154, "shear_modulus_GPa": 74.8, "young_modulus_GPa": 193, "poisson_ratio": 0.29, "elastically_stable": true, "elastic_constants_GPa": {"C11": 316, "C12": 120, "C13": 103, "C22": 230, "C23": 60.4, "C33": 301, "C44": 51.5, "C55": 78.9, "C66": 68.6}, "density_g_per_cm3": 5.57, "hydrostatic_bulk_modulus_GPa": 151, "bulk_modulus_bounds_GPa": [151, 157], "shear_modulus_bounds_GPa": [72.3, 77.4], "universal_anisotropy_index": 0.4, "bulk_over_shear_modulus": 2.06, "young_moduli_along_x_y_z_GPa": [236, 183, 266], "linear_compressibilities_along_x_y_z_per_TPa": [1.26, 3.1, 2.27], "longitudinal_sound_speed_km_per_s": 6.75, "transverse_sound_speed_km_per_s": 3.67, "mean_sound_speed_km_per_s": 4.09, "debye_temperature_K": 511, "minimum_lattice_thermal_conductivity_W_per_m_K": 1.4}, "ground_state": {"method": "r²SCAN", "program": "dft", "energy_above_hull_meV_per_atom": 16, "magnetic_order": "none"}, "notes_on_the_results": {"notes": ["The remaining notes are on the crystal's structure and ground state.", "The crystal lies 16 meV per atom above another structure of this formula, one from the Materials Project in space group C2/c.", "At its size, the gap in r²SCAN is typically 20 to 40% too narrow, by our tests, and can be under half the real one."]}, "run_times": {"this_property": ["r²SCAN relaxation in a fixed cell for the elastic constants, 7 runs (10 atoms, 384 k-points): from 9 s (4 steps) to 17 s (6 steps) on 16 vCPUs (AMD EPYC), summing to 98 s."]}}